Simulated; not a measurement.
{"formula": "CaCu2S2", "space_group": "P-3m1", "property": "lattice thermal conductivity", "of": {"temperature_K": 600}, "method": {"name": "the phonons' Boltzmann equation with three-phonon, four-phonon and isotope scattering, and wave-like tunnelling between branches, on forces from r²SCAN", "program": "The DFT code, phono3py 4.13 and FourPhonon 1.3, with our own scripts for the force constants", "known_error": "In our tests near 300 K, some in PBEsol, crystals that were too anharmonic for this method or had imaginary modes came out at 0.3 to 4 times the measured value."}, "notes": ["Wavevectors q are in the reciprocal axes of the conventional cell.", "The remaining notes are on the crystal's structure and ground state.", "r²SCAN puts Cu's and Ag's filled d levels too high, so such a compound's gap is typically 0.6 to 1.1 eV too narrow, and can close."], "caution": "Some of these results are doubtful; see the notes after them.", "values": {"conductivity_W_per_m_K": null}, "structure": {"cell": {"a": 3.894, "c": 6.506}, "sites": [["Ca", "1a", 0, 0, 0], ["Cu", "2d", "1/3", "2/3", 0.3744], ["S", "2d", "1/3", "2/3", 0.7412]], "relaxed_in": "r²SCAN", "starting_structure": "a measured one from the Crystallography Open Database"}, "ground_state": {"method": "r²SCAN", "program": "dft", "energy_above_hull_meV_per_atom": 17, "magnetic_order": "none"}, "notes_on_the_results": {"notes": ["The conductivity isn't settled, since in displacements as large as thermal motion's at 600 K the cubic forces are 36.1% of the harmonic ones, and we trust force constants of the lattice at rest only up to 30%. The fitted force constants give no imaginary phonon.", "Its phonons' widths are on average 24.1% of their frequencies, counting none as over 100%, where we trust this perturbation theory only up to 8%. Without four-phonon scattering, whose calculated rates are unsure once they are so high, the mean width would be 12.6%. The solution itself came to 0.73 W/(m K), as a mean over directions. That and the figures below may be far off, and count as no values. In our tests, crystals that were too anharmonic mostly came out at 0.4 to 0.9 times their measured conductivities, but CuI at 4 times. The force constants were fitted to the forces in 114 randomly displaced supercells, with Born charges found by perturbation theory with r²SCAN.", "By direction, the solution came to 0.79 W/(m K) in the plane of a and b, and 0.61 along c.", "The heat capacity is 2.38 MJ/(m³ K). In displacements as large as classical thermal motion's, the cubic forces are 36% of the harmonic ones. The strongest bonds set that figure, which says little of a loosely held atom. Over all the modes, most of which carry little heat, the phonons' widths are on average 24.1% of their frequencies, and would be 12.6% without four-phonon scattering. Four-phonon collisions make 40% of the scattering of those that carry the heat.", "Half of the heat is carried by phonons below 41 cm⁻¹, and nine tenths below 238, in a spectrum that reaches 350. Half is carried by free paths of over 7.6 nm, in modes that hold 0.47% of the heat capacity. Half is carried by phonons that are faster than 2.6 km/s, and half by those that live longer than 2.5 ps. These medians follow whichever modes still carry the heat, so more scattering can raise them.", "By frequency, in steps of 50 cm⁻¹ from zero, the shares of the heat are 60, 20, 2, 5, 5 and 7%, with 1% above 300. By branch, counted from the lowest at each wavevector, the first 6 carry 25, 36, 17, 1, 1 and 0%, and the other 9 together 20%.", "These are the 8 modes with the largest shares of the heat on this mesh of 2,601 wavevectors, each with its number of equivalent wavevectors, its frequency, speed and lifetime, and their joint share: branch 3 at q = (1/17, 0, 0), ×6, 33 cm⁻¹, 5.3 km/s, 5.8 ps, 7.0%; branch 2 at q = (1/17, 0, 0), ×6, 19 cm⁻¹, 3.1 km/s, 16 ps, 6.8%; branch 2 at q = (1/17, 0, 1/9), ×6, 26 cm⁻¹, 3.1 km/s, 11 ps, 4.1%; branch 2 at q = (0, 1/17, 1/9), ×6, 26 cm⁻¹, 3.1 km/s, 11 ps, 4.0%; branch 2 at q = (1/17, 1/17, 1/9), ×12, 35 cm⁻¹, 2.9 km/s, 5.2 ps, 2.6%; branch 1 at q = (1/17, 1/17, 1/9), ×12, 33 cm⁻¹, 2.8 km/s, 5.2 ps, 2.6%; branch 3 at q = (0, 0, 1/9), ×2, 33 cm⁻¹, 5.5 km/s, 4.9 ps, 2.3%; branch 3 at q = (1/17, 0, 1/9), ×6, 42 cm⁻¹, 4.7 km/s, 2.0 ps, 1.7%. The modes nearest Γ also stand for the longer waves that the mesh misses, so their shares, and those of the lowest frequencies, depend on the mesh. The four-phonon rates are sampled at random, so the lifetime and share of a mode that is scattered mostly that way can be far off.", "It would be 75% higher without four-phonon scattering, the same with one isotope of each element, and 1% lower by relaxation times, which treat every collision as resisting the flow. Tunnelling between modes gives 36% of it, or 0.26 W/(m K), which is left out of the shares of the heat above. Our own correction for the longest sound waves, which phono3py's mesh samples poorly, gives 9% of the conductivity. In grains of 100 nm, whose walls scatter every phonon, it is 0.67 W/(m K), or 92% as much. Of the heat in those grains, tunnelling aside, half is carried below 46 cm⁻¹ and nine tenths below 245, and the lowest three branches carry 75%. With the bulk crystal's tunnelling, the conductivity within such a grain is 0.73 W/(m K) along a, 0.73 along b and 0.57 along c. Tunnelling isn't calculated again for the mean values without four-phonon scattering, with one isotope of each element and in grains, but is held at 0.26 W/(m K).", "By the fitted force constants, the lowest optical mode at Γ is 74 cm⁻¹, moving the atoms mostly perpendicular to c, with 88% of its kinetic energy on Cu and 12% on S; and the lowest mode of the waves that double the cell, at A, is 41 cm⁻¹, moving the atoms mostly perpendicular to c, with 61% of its kinetic energy on Cu, 24% on S and 15% on Ca.", "At 600 K its phonons are strongly damped. Heat then also shifts their frequencies, which is left out, and can change the value by a third or more.", "A separate calculation of its harmonic spectrum, by frozen waves, found no imaginary mode at its own wavevectors.", "The remaining notes are on the crystal's structure and ground state.", "Only estimates put some other structures of this formula higher, so one may still be lower. They rest partly on a stored DFT result in the DFT code's r²SCAN+rVV10, shifted by a fit to the scale of the DFT code's r²SCAN, and partly on a structure that a learned potential relaxed, and DFT didn't."]}, "run_times": {"this_property": ["Drawing of randomly displaced supercells: 1 s on 4 vCPUs (Intel Xeon).", "r²SCAN single point, 114 runs: from 10 s (20 atoms, 20 k-points) to 40 s (30 atoms, 18 k-points) on 4 vCPUs (AMD EPYC), summing to 45 min.", "r²SCAN single point, 4 runs (30 atoms): from 14 s (3×3×3 k-mesh) to 20 s (36 k-points) on 16 vCPUs (AMD EPYC), summing to 64 s.", "r²SCAN DFPT permittivity and Born charges with their ground state (5 atoms, 196 k-points, further k-points of its own for the field's response): 44 s on 4 vCPUs (AMD EPYC).", "phono3py and FourPhonon, phonon Boltzmann transport with three-phonon scattering and randomly sampled four-phonon processes, after a fit of force constants to given forces (5 atoms, 2,601 three-phonon q-points): 3.9 min on 16 vCPUs (AMD EPYC).", "Together these used 4.4 vCPU-hours."]}}